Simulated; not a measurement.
{"formula": "Cs3Sb2I9", "space_group": "P-3m1", "property": "relaxed structure and ground state", "method": {"name": "RPBE", "program": "dft", "in_general": "The crystal is relaxed with density functional theory in a plane-wave PAW code, using RPBE, a GGA functional, with spin. DFT starts from a learned potential's guess (PET-MAD or PET-OMat) where that lies near the starting structure, and from the starting structure too where the guess goes far. A few collinear magnetic orders are tried wherever a moment survives, and the relaxation keeps the starting symmetry unless such an order lowers it. All this is at 0 K, for perfectly ordered crystals, without zero-point energy, spin–orbit coupling, a Hubbard U or long-range dispersion forces.", "caveats": ["Spin–orbit coupling, which is left out, may narrow this gap. In our tests on 207 iodides, pooled over methods from PBE and r²SCAN to hybrids and G₀W₀, it took 0.2 eV off the gap in the median, and up to 0.5."]}, "structure": {"cell": {"a": 9.06, "c": 11.224}, "sites": [["Cs", "1a", 0, 0, 0], ["Cs", "2d", "1/3", "2/3", 0.3034], ["Sb", "2d", "1/3", "2/3", 0.8206], ["I", "3e", 0.5, 0, 0], ["I", "6i", 0.177, 0.823, 0.6785]], "relaxed_in": "RPBE", "starting_structure": "a measured one from the Crystallography Open Database", "before_relaxation": {"space_group": "P-3m1", "cell": {"a": 8.435, "c": 10.39}, "sites": [["Cs", "1a", 0, 0, 0], ["Cs", "2d", "1/3", "2/3", 0.3257], ["Sb", "2d", "1/3", "2/3", 0.8096], ["I", "3e", 0.5, 0, 0], ["I", "6i", 0.1677, 0.8323, 0.6608]]}}, "values": {"volume_Å3_per_atom": 56.99, "density_g_per_cm3": 3.71, "formation_energy_eV_per_atom": -0.918, "band_gap_eV": 1.88, "least_direct_gap_eV": 1.88, "magnetic_order": "none"}, "measured": ["Measured at an unlisted temperature: a = 8.435 Å and c = 10.390 Å (Zhurnal Strukturnoi Khimii 40, 705, 1999; COD 1520793). The relaxed volume is 24.6% larger. In the measured cell, the relaxed fractional coordinates put every atom within 0.24 Å of its measured place. One Cs atom's nearest neighbours in the measured crystal include I at 4.24 Å, and in the relaxed one those two lie 4.87 Å apart."], "notes_on_the_results": {"notes": ["Relaxed Cs₃Sb₂I₉: space group P-3m1, 14 atoms in the primitive cell, 56.99 Å³ per atom, 3.71 g/cm³", "Neighbours: Cs1 has 12 I (6 at 4.53 and 6 at 4.55 Å) [CsI₁₂ cuboctahedron]. Cs2 has 12 I (3 at 4.29, 6 at 4.54 and 3 at 4.87 Å) [CsI₁₂ cuboctahedron]. Sb has 6 I (3 at 2.93 and 3 at 3.30 Å). I1 has 2 Sb at 3.30 Å (180° apart) and 4 Cs (2 at 4.29 and 2 at 4.53 Å). I2 has 1 Sb at 2.93 Å and 4 Cs (2 at 4.54, 1 at 4.55 and 1 at 4.87 Å).", "Formation energy: −0.918 eV per atom, from bcc Cs (space group Im-3m), rhombohedral Sb (space group R-3m) and solid I₂ (space group Cmce).", "Magnetism: no moments survive from a start with parallel spins.", "Band gap (RPBE): 1.88 eV, direct, at Γ. Spin–orbit coupling, which is left out, may narrow this gap. In our tests on 207 iodides, pooled over methods from PBE and r²SCAN to hybrids and G₀W₀, it took 0.2 eV off the gap in the median, and up to 0.5."]}, "run_times": {"this_calculation": ["RPBE single point (14 atoms, 18 k-points, spin-polarised): 15 s on 4 vCPUs (AMD EPYC).", "RPBE relaxation, 2 runs (14 atoms, 18 k-points): 13 s (2 steps) and 3.0 min (10 steps) on 4 vCPUs.", "RPBE relaxation (14 atoms, 4×4×4 k-mesh, 2 steps): 10 s on 16 vCPUs (Intel Xeon).", "RPBE single point with band energies (14 atoms, 18 k-points, bands at 35 k-points): 9 s on 16 vCPUs (Intel Xeon).", "RPBE single point with band energies (14 atoms, 18 k-points, bands at 8 k-points): 64 s on 4 vCPUs (Intel Xeon).", "Together these used 23 vCPU-minutes."]}}